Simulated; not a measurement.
{"material": "amorphous Hf₀.₈Zr₀.₂O₂ on 4H-SiC", "family": "amorphous insulators on GaN and silicon carbide", "design": {"channel": "4H-SiC", "host": "Hf", "guest": "Zr", "share": 0.2, "nitrogen": 0}, "what": "one periodic stack of amorphous Hf₀.₈Zr₀.₂O₂ and 4H-SiC(0001), with two interfaces", "formula": "Hf24Zr6C120H24O72Si120", "method": "Quenched from the melt with the learned potential PET-MAD, and partly relaxed in r²SCAN with the channel's inner planes held. The barriers use this stack's line-up, HSE06 edges for the channel, and dielectric-dependent PBE0 edges for the vibrating glass. The channel is two mirrored halves, whose backs are capped with hydrogen and face each other across a gap.", "check_against_measurements": {"summary": "Barriers for holes were compared with 18 photoemission values from three groups, mostly of simple oxides on GaN. A change of insulator within one group's values was 0.63 eV off, against 1.03 eV for predicting no change, but among the metal oxides alone it was hardly better than predicting no change. Barriers for electrons failed the same check (1.6 eV off, no better than no change), and oxynitrides, the interface's own dipole and the other properties are unchecked.", "properties": {"barrier for holes": {"bar": "missed, with an error in a change of 0.63 eV, where 0.5 was allowed and predicting no change gives 1.03", "least_change_taken_as_resolved": "0.65 eV"}}, "failed": {"barrier for electrons": "an error in a change of 1.63 eV, against a bar of 0.50 and 1.60 for predicting no change"}}, "known_limit": "Against 12 measured cases on GaN and SiC, ten of this method's conduction edges were within about 0.8 eV, as often high as low. MgO's was about 3 eV too low, and that of an oxide of Al and Ti 1.5 eV too high. So a change in the barrier for electrons between insulators was no better than predicting none.", "caveats": ["By our own rule, a cell is partly crystallised if its cations' strongest Bragg peak is over half a perfect crystal's. Glassy ones have 0.15 to 0.4 of it, and some lie between.", "The hybrid's gaps of these glasses can miss those of real films by about 2 eV either way. Silica's is 9.9 eV against a measured 8.9 (Afanas'ev and Stesmans, 2000), and MgO's barriers on GaN are 2.3 eV for holes and 0.1 for electrons, against a measured 1.2 and 2.8 (Supardan and colleagues, 2019)."], "against_photoemission": "This very pair wasn't compared. In the check's HfO₂ on 4H-SiC, the insulator's conduction edge over the channel's valence edge is 0.23 eV above one group's measured value, and the barrier for holes is 0.57 eV above one group's measured value. This design may miss by another amount.", "quench_ps": 13.8, "partly_crystallised": false, "strongest_bragg_peak_of_the_cations": 0.333, "barriers_ev": {"electrons": 1.229, "holes": 1.699}, "r2scan_gap_at_one_k_point_ev": 2.288, "largest_force_left_ev_angstrom": 0.067, "structure_from_learned_potential": {"lattice_angstrom": [[9.228, 5.328, 0.0], [-9.228, 5.328, 0.0], [0.0, 0.0, 43.595]], "sites_fractional": [["Si", 0.0043, 0.504, 0.6286], ["Si", 0.1705, 0.8373, 0.6208], ["Si", 0.0056, 0.0071, 0.6291], ["Si", 0.1685, 0.3379, 0.6282], ["Si", 0.3438, 0.6724, 0.63], ["Si", 0.3376, 0.1753, 0.6303], ["Si", 0.5027, 0.503, 0.6299], ["Si", 0.6752, 0.8375, 0.6296], ["Si", 0.5069, 0.0047, 0.6297], ["Si", 0.6733, 0.3375, 0.6305], ["Si", 0.8381, 0.6683, 0.6294], ["Si", 0.8368, 0.1717, 0.6297], ["C", 0.174, 0.671, 0.6151], ["C", 0.338, 0.006, 0.6158], ["C", 0.1708, 0.1709, 0.6144], ["C", 0.3371, 0.504, 0.6144], ["C", 0.5073, 0.8384, 0.615], ["C", 0.505, 0.3375, 0.6155], ["C", 0.6706, 0.6685, 0.6151], ["C", 0.8382, 0.0044, 0.6149], ["C", 0.6695, 0.1699, 0.6145], ["C", 0.838, 0.504, 0.6143], ["C", 0.003, 0.8373, 0.6141], ["C", 0.0031, 0.3372, 0.6139], ["Si", 0.1678, 0.6665, 0.5704], ["Si", 0.3348, 0.002, 0.5706], ["Si", 0.1673, 0.1678, 0.5711], ["Si", 0.3343, 0.5007, 0.5712], ["Si", 0.5021, 0.8343, 0.5714], ["Si", 0.501, 0.3345, 0.5717], ["Si", 0.6667, 0.6663, 0.5714], ["Si", 0.8338, 0.0011, 0.5713], ["Si", 0.6674, 0.1672, 0.5714], ["Si", 0.8332, 0.4999, 0.5712], ["Si", 0.9997, 0.8338, 0.5702], ["Si", 0.9998, 0.3334, 0.571], ["C", 0.1667, 0.5, 0.5565], ["C", 0.3333, 0.8333, 0.5565], ["C", 0.1667, 1.0, 0.5565], ["C", 0.3333, 0.3333, 0.5565], ["C", 0.5, 0.6667, 0.5565], ["C", 0.5, 0.1667, 0.5565], ["C", 0.6667, 0.5, 0.5565], ["C", 0.8333, 0.8333, 0.5565], ["C", 0.6667, 1.0, 0.5565], ["C", 0.8333, 0.3333, 0.5565], ["C", 0.0, 0.6667, 0.5565], ["C", 0.0, 0.1667, 0.5565], ["Si", 0.1667, 0.5, 0.5131], ["Si", 0.3333, 0.8333, 0.5131], ["Si", 0.1667, 1.0, 0.5131], ["Si", 0.3333, 0.3333, 0.5131], ["Si", 0.5, 0.6667, 0.5131], ["Si", 0.5, 0.1667, 0.5131], ["Si", 0.6667, 0.5, 0.5131], ["Si", 0.8333, 0.8333, 0.5131], ["Si", 0.6667, 1.0, 0.5131], ["Si", 0.8333, 0.3333, 0.5131], ["Si", 0.0, 0.6667, 0.5131], ["Si", 0.0, 0.1667, 0.5131], ["C", 0.1667, 0.6667, 0.4986], ["C", 0.3333, 0.0, 0.4986], ["C", 0.1667, 0.1667, 0.4986], ["C", 0.3333, 0.5, 0.4986], ["C", 0.5, 0.8333, 0.4986], ["C", 0.5, 0.3333, 0.4986], ["C", 0.6667, 0.6667, 0.4986], ["C", 0.8333, 0.0, 0.4986], ["C", 0.6667, 0.1667, 0.4986], ["C", 0.8333, 0.5, 0.4986], ["C", 0.0, 0.8333, 0.4986], ["C", 0.0, 0.3333, 0.4986], ["Si", 0.1667, 0.6667, 0.4553], ["Si", 0.3333, 0.0, 0.4553], ["Si", 0.1667, 0.1667, 0.4553], ["Si", 0.3333, 0.5, 0.4553], ["Si", 0.5, 0.8333, 0.4553], ["Si", 0.5, 0.3333, 0.4553], ["Si", 0.6667, 0.6667, 0.4553], ["Si", 0.8333, 0.0, 0.4553], ["Si", 0.6667, 0.1667, 0.4553], ["Si", 0.8333, 0.5, 0.4553], ["Si", 0.0, 0.8333, 0.4553], ["Si", 0.0, 0.3333, 0.4553], ["C", 1.0, 0.5, 0.441], ["C", 0.1667, 0.8333, 0.441], ["C", 0.0, 0.0, 0.441], ["C", 0.1667, 0.3333, 0.441], ["C", 0.3333, 0.6667, 0.441], ["C", 0.3333, 0.1667, 0.441], ["C", 0.5, 0.5, 0.441], ["C", 0.6667, 0.8333, 0.441], ["C", 0.5, 1.0, 0.441], ["C", 0.6667, 0.3333, 0.441], ["C", 0.8333, 0.6667, 0.441], ["C", 0.8333, 0.1667, 0.441], ["Si", 1.0, 0.5, 0.3976], ["Si", 0.1667, 0.8333, 0.3976], ["Si", 0.0, 0.0, 0.3976], ["Si", 0.1667, 0.3333, 0.3976], ["Si", 0.3333, 0.6667, 0.3976], ["Si", 0.3333, 0.1667, 0.3976], ["Si", 0.5, 0.5, 0.3976], ["Si", 0.6667, 0.8333, 0.3976], ["Si", 0.5, 1.0, 0.3976], ["Si", 0.6667, 0.3333, 0.3976], ["Si", 0.8333, 0.6667, 0.3976], ["Si", 0.8333, 0.1667, 0.3976], ["C", 0.1667, 0.6667, 0.3831], ["C", 0.3333, 0.0, 0.3831], ["C", 0.1667, 0.1667, 0.3831], ["C", 0.3333, 0.5, 0.3831], ["C", 0.5, 0.8333, 0.3831], ["C", 0.5, 0.3333, 0.3831], ["C", 0.6667, 0.6667, 0.3831], ["C", 0.8333, 0.0, 0.3831], ["C", 0.6667, 0.1667, 0.3831], ["C", 0.8333, 0.5, 0.3831], ["C", 0.0, 0.8333, 0.3831], ["C", 0.0, 0.3333, 0.3831], ["H", 0.1667, 0.6667, 0.3586], ["H", 0.3333, 0.0, 0.3586], ["H", 0.1667, 0.1667, 0.3586], ["H", 0.3333, 0.5, 0.3586], ["H", 0.5, 0.8333, 0.3586], ["H", 0.5, 0.3333, 0.3586], ["H", 0.6667, 0.6667, 0.3586], ["H", 0.8333, 0.0, 0.3586], ["H", 0.6667, 0.1667, 0.3586], ["H", 0.8333, 0.5, 0.3586], ["H", 0.0, 0.8333, 0.3586], ["H", 0.0, 0.3333, 0.3586], ["Si", 0.9983, 0.5017, 0.0012], ["Si", 0.1677, 0.8354, 0.0003], ["Si", 0.9975, 0.997, 0.999], ["Si", 0.1638, 0.3358, 0.9998], ["Si", 0.3313, 0.6654, 0.0011], ["Si", 0.3306, 0.1701, 0.9987], ["Si", 0.4984, 0.4989, 0.9993], ["Si", 0.6679, 0.8366, 0.9992], ["Si", 0.5016, 0.0008, 0.0009], ["Si", 0.6643, 0.3317, 0.001], ["Si", 0.8295, 0.6641, 0.9992], ["Si", 0.8346, 0.1696, 0.0013], ["C", 0.1664, 0.6689, 0.015], ["C", 0.334, 0.0039, 0.0137], ["C", 0.1632, 0.1668, 0.0133], ["C", 0.3326, 0.4991, 0.0143], ["C", 0.5001, 0.8329, 0.0145], ["C", 0.4972, 0.3329, 0.0143], ["C", 0.6648, 0.6673, 0.0134], ["C", 0.834, 0.0007, 0.0143], ["C", 0.6662, 0.1666, 0.0152], ["C", 0.8309, 0.5004, 0.0146], ["C", 0.9981, 0.831, 0.0137], ["C", 0.0004, 0.3358, 0.0151], ["Si", 0.1666, 0.6673, 0.058], ["Si", 0.3336, 0.0011, 0.0575], ["Si", 0.1659, 0.1667, 0.0573], ["Si", 0.3333, 0.4996, 0.0577], ["Si", 0.5004, 0.8332, 0.0578], ["Si", 0.4991, 0.333, 0.0576], ["Si", 0.6662, 0.6668, 0.0573], ["Si", 0.8336, 0.9999, 0.0576], ["Si", 0.6664, 0.1666, 0.0581], ["Si", 0.8329, 0.5004, 0.0578], ["Si", 0.9994, 0.8326, 0.0575], ["Si", 0.0004, 0.3337, 0.0581], ["C", 0.1667, 0.5, 0.0721], ["C", 0.3333, 0.8333, 0.0721], ["C", 0.1667, 1.0, 0.0721], ["C", 0.3333, 0.3333, 0.0721], ["C", 0.5, 0.6667, 0.0721], ["C", 0.5, 0.1667, 0.0721], ["C", 0.6667, 0.5, 0.0721], ["C", 0.8333, 0.8333, 0.0721], ["C", 0.6667, 1.0, 0.0721], ["C", 0.8333, 0.3333, 0.0721], ["C", 0.0, 0.6667, 0.0721], ["C", 0.0, 0.1667, 0.0721], ["Si", 0.1667, 0.5, 0.1155], ["Si", 0.3333, 0.8333, 0.1155], ["Si", 0.1667, 1.0, 0.1155], ["Si", 0.3333, 0.3333, 0.1155], ["Si", 0.5, 0.6667, 0.1155], ["Si", 0.5, 0.1667, 0.1155], ["Si", 0.6667, 0.5, 0.1155], ["Si", 0.8333, 0.8333, 0.1155], ["Si", 0.6667, 1.0, 0.1155], ["Si", 0.8333, 0.3333, 0.1155], ["Si", 0.0, 0.6667, 0.1155], ["Si", 0.0, 0.1667, 0.1155], ["C", 0.1667, 0.6667, 0.13], ["C", 0.3333, 0.0, 0.13], ["C", 0.1667, 0.1667, 0.13], ["C", 0.3333, 0.5, 0.13], ["C", 0.5, 0.8333, 0.13], ["C", 0.5, 0.3333, 0.13], ["C", 0.6667, 0.6667, 0.13], ["C", 0.8333, 0.0, 0.13], ["C", 0.6667, 0.1667, 0.13], ["C", 0.8333, 0.5, 0.13], ["C", 0.0, 0.8333, 0.13], ["C", 0.0, 0.3333, 0.13], ["Si", 0.1667, 0.6667, 0.1733], ["Si", 0.3333, 0.0, 0.1733], ["Si", 0.1667, 0.1667, 0.1733], ["Si", 0.3333, 0.5, 0.1733], ["Si", 0.5, 0.8333, 0.1733], ["Si", 0.5, 0.3333, 0.1733], ["Si", 0.6667, 0.6667, 0.1733], ["Si", 0.8333, 0.0, 0.1733], ["Si", 0.6667, 0.1667, 0.1733], ["Si", 0.8333, 0.5, 0.1733], ["Si", 0.0, 0.8333, 0.1733], ["Si", 0.0, 0.3333, 0.1733], ["C", 1.0, 0.5, 0.1876], ["C", 0.1667, 0.8333, 0.1876], ["C", 0.0, 0.0, 0.1876], ["C", 0.1667, 0.3333, 0.1876], ["C", 0.3333, 0.6667, 0.1876], ["C", 0.3333, 0.1667, 0.1876], ["C", 0.5, 0.5, 0.1876], ["C", 0.6667, 0.8333, 0.1876], ["C", 0.5, 1.0, 0.1876], ["C", 0.6667, 0.3333, 0.1876], ["C", 0.8333, 0.6667, 0.1876], ["C", 0.8333, 0.1667, 0.1876], ["Si", 1.0, 0.5, 0.231], ["Si", 0.1667, 0.8333, 0.231], ["Si", 0.0, 0.0, 0.231], ["Si", 0.1667, 0.3333, 0.231], ["Si", 0.3333, 0.6667, 0.231], ["Si", 0.3333, 0.1667, 0.231], ["Si", 0.5, 0.5, 0.231], ["Si", 0.6667, 0.8333, 0.231], ["Si", 0.5, 1.0, 0.231], ["Si", 0.6667, 0.3333, 0.231], ["Si", 0.8333, 0.6667, 0.231], ["Si", 0.8333, 0.1667, 0.231], ["C", 0.1667, 0.6667, 0.2455], ["C", 0.3333, 0.0, 0.2455], ["C", 0.1667, 0.1667, 0.2455], ["C", 0.3333, 0.5, 0.2455], ["C", 0.5, 0.8333, 0.2455], ["C", 0.5, 0.3333, 0.2455], ["C", 0.6667, 0.6667, 0.2455], ["C", 0.8333, 0.0, 0.2455], ["C", 0.6667, 0.1667, 0.2455], ["C", 0.8333, 0.5, 0.2455], ["C", 0.0, 0.8333, 0.2455], ["C", 0.0, 0.3333, 0.2455], ["H", 0.1667, 0.6667, 0.27], ["H", 0.3333, 0.0, 0.27], ["H", 0.1667, 0.1667, 0.27], ["H", 0.3333, 0.5, 0.27], ["H", 0.5, 0.8333, 0.27], ["H", 0.5, 0.3333, 0.27], ["H", 0.6667, 0.6667, 0.27], ["H", 0.8333, 0.0, 0.27], ["H", 0.6667, 0.1667, 0.27], ["H", 0.8333, 0.5, 0.27], ["H", 0.0, 0.8333, 0.27], ["H", 0.0, 0.3333, 0.27], ["Hf", 0.3095, 0.3305, 0.693], ["O", 0.2904, 0.603, 0.8124], ["O", 0.5003, 0.0065, 0.6669], ["O", 0.0042, 0.9989, 0.6664], ["O", 0.6831, 0.8533, 0.9613], ["O", 0.5349, 0.6706, 0.7792], ["O", 0.4892, 0.5028, 0.6681], ["Zr", 0.5431, 0.3032, 0.8096], ["O", 0.112, 0.2804, 0.8436], ["O", 0.0114, 0.5087, 0.6655], ["O", 0.3278, 0.8278, 0.8541], ["O", 0.8476, 0.4774, 0.9067], ["Zr", 0.689, 0.4698, 0.9304], ["O", 0.626, 0.1844, 0.7869], ["Hf", 0.3237, 0.9398, 0.8143], ["O", 0.9385, 0.6662, 0.8495], ["Hf", 0.7468, 0.8035, 0.7629], ["O", 0.3784, 0.511, 0.7233], ["O", 0.0726, 0.5082, 0.8528], ["O", 0.9711, 0.5059, 0.7867], ["Hf", 0.3316, 0.3558, 0.9307], ["O", 0.8117, 0.657, 0.9608], ["O", 0.1814, 0.856, 0.7795], ["Hf", 0.5031, 0.0145, 0.8769], ["O", 0.6507, 0.1614, 0.9043], ["O", 0.6326, 0.9612, 0.8513], ["Hf", 0.3359, 0.8188, 0.9355], ["O", 0.8246, 0.9962, 0.9087], ["O", 0.8392, 0.1848, 0.6666], ["Hf", 0.2685, 0.6282, 0.868], ["O", 0.5068, 0.9901, 0.9631], ["Hf", 0.3224, 0.5725, 0.7643], ["O", 0.9602, 0.0101, 0.8471], ["Zr", 0.8871, 0.8421, 0.6963], ["O", 0.8756, 0.9803, 0.7355], ["O", 0.1746, 0.37, 0.7771], ["Hf", 0.5156, 0.6923, 0.6964], ["O", 0.6972, 0.2111, 0.7247], ["Hf", 0.5396, 0.7657, 0.8211], ["O", 0.8838, 0.759, 0.7839], ["Zr", 0.0422, 0.6719, 0.7534], ["O", 0.1701, 0.1721, 0.9067], ["O", 0.6679, 0.4225, 0.8477], ["O", 0.8377, 0.2825, 0.8371], ["Hf", 0.9977, 0.1476, 0.8819], ["O", 0.8814, 0.5085, 0.7282], ["O", 0.9649, 0.2957, 0.9027], ["O", 0.313, 0.1769, 0.9606], ["O", 0.3207, 0.6627, 0.9638], ["O", 0.0789, 0.081, 0.7833], ["Hf", 0.1868, 0.1556, 0.822], ["O", 0.833, 0.1742, 0.9642], ["O", 0.4882, 0.1164, 0.8395], ["Hf", 0.8639, 0.3552, 0.6922], ["O", 0.89, 0.2209, 0.7836], ["O", 0.4968, 0.3772, 0.9039], ["O", 0.1675, 0.3508, 0.9613], ["O", 0.6602, 0.3333, 0.9639], ["Hf", 0.0885, 0.4542, 0.93], ["Hf", 0.6919, 0.047, 0.9331], ["Hf", 0.5585, 0.5204, 0.8645], ["O", 0.6889, 0.6431, 0.9039], ["O", 0.4558, 0.6363, 0.8602], ["O", 0.8561, 0.6882, 0.6665], ["O", 0.3728, 0.0461, 0.7302], ["O", 0.183, 0.6553, 0.9088], ["O", 0.4007, 0.3496, 0.8343], ["Hf", 0.7083, 0.0906, 0.8127], ["O", 0.172, 0.3375, 0.6658], ["Hf", 0.0125, 0.1889, 0.7495], ["Hf", 0.203, 0.0251, 0.7515], ["O", 0.1626, 0.9656, 0.8357], ["O", 0.3398, 0.1916, 0.6675], ["Hf", 0.9156, 0.8136, 0.8291], ["O", 0.6938, 0.6998, 0.8374], ["O", 0.5078, 0.8685, 0.9098], ["O", 0.4933, 0.4853, 0.9615], ["O", 0.1929, 0.1914, 0.7278], ["Hf", 0.817, 0.8189, 0.9293], ["Hf", 0.5265, 0.027, 0.7113], ["O", 0.1853, 0.8513, 0.9622], ["O", 0.9951, 0.9759, 0.9615], ["Hf", 0.8662, 0.465, 0.8621], ["O", 0.213, 0.6551, 0.7462], ["O", 0.3416, 0.1369, 0.7921], ["O", 0.4867, 0.9061, 0.8004], ["O", 0.6922, 0.343, 0.6672], ["O", 0.6863, 0.8298, 0.6675], ["O", 0.6697, 0.4336, 0.7776], ["O", 0.6968, 0.7075, 0.7208], ["O", 0.5258, 0.8479, 0.7239], ["Zr", 0.1684, 0.9966, 0.9291], ["Zr", 0.0553, 0.3967, 0.8125], ["O", 0.2729, 0.475, 0.906], ["O", 0.9951, 0.8642, 0.9072], ["O", 0.044, 0.8462, 0.7268], ["O", 0.7408, 0.9243, 0.7986], ["O", 0.9989, 0.5014, 0.9643], ["Hf", 0.7889, 0.3494, 0.7618], ["O", 0.3282, 0.9783, 0.9086], ["O", 0.364, 0.6802, 0.6669], ["O", 0.9851, 0.3211, 0.7243]]}, "structure_after_r2scan": {"lattice_angstrom": [[9.228, 5.328, 0.0], [-9.228, 5.328, 0.0], [0.0, 0.0, 43.595]], "sites_fractional": [["Si", 0.0017, 0.5004, 0.6287], ["Si", 0.1687, 0.8345, 0.6211], ["Si", 0.0032, 0.0036, 0.6291], ["Si", 0.1669, 0.3344, 0.6282], ["Si", 0.3417, 0.6691, 0.6297], ["Si", 0.3359, 0.1715, 0.6295], ["Si", 0.5002, 0.4991, 0.6294], ["Si", 0.6726, 0.8342, 0.6295], ["Si", 0.5045, 0.0012, 0.6292], ["Si", 0.6706, 0.3346, 0.6296], ["Si", 0.8362, 0.6654, 0.6291], ["Si", 0.8348, 0.1687, 0.6293], ["C", 0.1717, 0.6681, 0.6152], ["C", 0.3363, 0.0029, 0.6151], ["C", 0.1687, 0.1678, 0.6143], ["C", 0.3349, 0.5008, 0.6142], ["C", 0.5054, 0.8356, 0.6147], ["C", 0.5032, 0.3347, 0.6149], ["C", 0.6686, 0.6658, 0.615], ["C", 0.8361, 0.0016, 0.6149], ["C", 0.6676, 0.1671, 0.6142], ["C", 0.8364, 0.5015, 0.6141], ["C", 0.0016, 0.8349, 0.614], ["C", 0.0018, 0.3345, 0.6139], ["Si", 0.1674, 0.6661, 0.5705], ["Si", 0.3343, 0.0013, 0.5705], ["Si", 0.1668, 0.1672, 0.5711], ["Si", 0.3339, 0.5002, 0.5712], ["Si", 0.5019, 0.8338, 0.5714], ["Si", 0.5007, 0.334, 0.5715], ["Si", 0.6663, 0.6657, 0.5715], ["Si", 0.8335, 0.0006, 0.5714], ["Si", 0.6671, 0.1666, 0.5713], ["Si", 0.833, 0.4996, 0.5712], ["Si", 0.9996, 0.8335, 0.5702], ["Si", 0.9997, 0.333, 0.5711], ["C", 0.1667, 0.5, 0.5565], ["C", 0.3333, 0.8333, 0.5565], ["C", 0.1667, 1.0, 0.5565], ["C", 0.3333, 0.3333, 0.5565], ["C", 0.5, 0.6667, 0.5565], ["C", 0.5, 0.1667, 0.5565], ["C", 0.6667, 0.5, 0.5565], ["C", 0.8333, 0.8333, 0.5565], ["C", 0.6667, 1.0, 0.5565], ["C", 0.8333, 0.3333, 0.5565], ["C", 0.0, 0.6667, 0.5565], ["C", 0.0, 0.1667, 0.5565], ["Si", 0.1667, 0.5, 0.5131], ["Si", 0.3333, 0.8333, 0.5131], ["Si", 0.1667, 1.0, 0.5131], ["Si", 0.3333, 0.3333, 0.5131], ["Si", 0.5, 0.6667, 0.5131], ["Si", 0.5, 0.1667, 0.5131], ["Si", 0.6667, 0.5, 0.5131], ["Si", 0.8333, 0.8333, 0.5131], ["Si", 0.6667, 1.0, 0.5131], ["Si", 0.8333, 0.3333, 0.5131], ["Si", 0.0, 0.6667, 0.5131], ["Si", 0.0, 0.1667, 0.5131], ["C", 0.1667, 0.6667, 0.4986], ["C", 0.3333, 0.0, 0.4986], ["C", 0.1667, 0.1667, 0.4986], ["C", 0.3333, 0.5, 0.4986], ["C", 0.5, 0.8333, 0.4986], ["C", 0.5, 0.3333, 0.4986], ["C", 0.6667, 0.6667, 0.4986], ["C", 0.8333, 0.0, 0.4986], ["C", 0.6667, 0.1667, 0.4986], ["C", 0.8333, 0.5, 0.4986], ["C", 0.0, 0.8333, 0.4986], ["C", 0.0, 0.3333, 0.4986], ["Si", 0.1667, 0.6667, 0.4553], ["Si", 0.3333, 0.0, 0.4553], ["Si", 0.1667, 0.1667, 0.4553], ["Si", 0.3333, 0.5, 0.4553], ["Si", 0.5, 0.8333, 0.4553], ["Si", 0.5, 0.3333, 0.4553], ["Si", 0.6667, 0.6667, 0.4553], ["Si", 0.8333, 0.0, 0.4553], ["Si", 0.6667, 0.1667, 0.4553], ["Si", 0.8333, 0.5, 0.4553], ["Si", 0.0, 0.8333, 0.4553], ["Si", 0.0, 0.3333, 0.4553], ["C", 1.0, 0.5, 0.441], ["C", 0.1667, 0.8333, 0.441], ["C", 0.0, 0.0, 0.441], ["C", 0.1667, 0.3333, 0.441], ["C", 0.3333, 0.6667, 0.441], ["C", 0.3333, 0.1667, 0.441], ["C", 0.5, 0.5, 0.441], ["C", 0.6667, 0.8333, 0.441], ["C", 0.5, 1.0, 0.441], ["C", 0.6667, 0.3333, 0.441], ["C", 0.8333, 0.6667, 0.441], ["C", 0.8333, 0.1667, 0.441], ["Si", 1.0, 0.5, 0.3976], ["Si", 0.1667, 0.8333, 0.3976], ["Si", 0.0, 0.0, 0.3976], ["Si", 0.1667, 0.3333, 0.3976], ["Si", 0.3333, 0.6667, 0.3976], ["Si", 0.3333, 0.1667, 0.3976], ["Si", 0.5, 0.5, 0.3976], ["Si", 0.6667, 0.8333, 0.3976], ["Si", 0.5, 1.0, 0.3976], ["Si", 0.6667, 0.3333, 0.3976], ["Si", 0.8333, 0.6667, 0.3976], ["Si", 0.8333, 0.1667, 0.3976], ["C", 0.1667, 0.6667, 0.3831], ["C", 0.3333, 0.0, 0.3831], ["C", 0.1667, 0.1667, 0.3831], ["C", 0.3333, 0.5, 0.3831], ["C", 0.5, 0.8333, 0.3831], ["C", 0.5, 0.3333, 0.3831], ["C", 0.6667, 0.6667, 0.3831], ["C", 0.8333, 0.0, 0.3831], ["C", 0.6667, 0.1667, 0.3831], ["C", 0.8333, 0.5, 0.3831], ["C", 0.0, 0.8333, 0.3831], ["C", 0.0, 0.3333, 0.3831], ["H", 0.1667, 0.6667, 0.3586], ["H", 0.3333, 0.0, 0.3586], ["H", 0.1667, 0.1667, 0.3586], ["H", 0.3333, 0.5, 0.3586], ["H", 0.5, 0.8333, 0.3586], ["H", 0.5, 0.3333, 0.3586], ["H", 0.6667, 0.6667, 0.3586], ["H", 0.8333, 0.0, 0.3586], ["H", 0.6667, 0.1667, 0.3586], ["H", 0.8333, 0.5, 0.3586], ["H", 0.0, 0.8333, 0.3586], ["H", 0.0, 0.3333, 0.3586], ["Si", 0.9961, 0.4998, 0.0012], ["Si", 0.1656, 0.8326, 0.0003], ["Si", 0.9958, 0.9947, 0.9987], ["Si", 0.1617, 0.3328, 0.0001], ["Si", 0.3287, 0.6621, 0.0011], ["Si", 0.3287, 0.1672, 0.9987], ["Si", 0.4963, 0.4963, 0.9994], ["Si", 0.6658, 0.8343, 0.999], ["Si", 0.4988, 0.9977, 0.0006], ["Si", 0.662, 0.329, 0.0009], ["Si", 0.8275, 0.6622, 0.9993], ["Si", 0.8327, 0.1677, 0.0005], ["C", 0.1644, 0.6667, 0.015], ["C", 0.3322, 0.0015, 0.0135], ["C", 0.1616, 0.1644, 0.0133], ["C", 0.3308, 0.4968, 0.0143], ["C", 0.4979, 0.8304, 0.0142], ["C", 0.4955, 0.3306, 0.0143], ["C", 0.6629, 0.6655, 0.0133], ["C", 0.8326, 0.9993, 0.0139], ["C", 0.6643, 0.164, 0.0148], ["C", 0.8287, 0.4982, 0.0146], ["C", 0.9966, 0.8291, 0.0136], ["C", 0.9981, 0.3335, 0.0149], ["Si", 0.1662, 0.6669, 0.058], ["Si", 0.3334, 0.0008, 0.0574], ["Si", 0.1655, 0.1662, 0.0572], ["Si", 0.3331, 0.4992, 0.0577], ["Si", 0.5, 0.8327, 0.0576], ["Si", 0.4987, 0.3325, 0.0576], ["Si", 0.6658, 0.6664, 0.0572], ["Si", 0.8334, 0.9998, 0.0574], ["Si", 0.6661, 0.166, 0.0579], ["Si", 0.8325, 0.5, 0.0578], ["Si", 0.9991, 0.8321, 0.0574], ["Si", 0.9998, 0.3331, 0.0579], ["C", 0.1667, 0.5, 0.0721], ["C", 0.3333, 0.8333, 0.0721], ["C", 0.1667, 1.0, 0.0721], ["C", 0.3333, 0.3333, 0.0721], ["C", 0.5, 0.6667, 0.0721], ["C", 0.5, 0.1667, 0.0721], ["C", 0.6667, 0.5, 0.0721], ["C", 0.8333, 0.8333, 0.0721], ["C", 0.6667, 1.0, 0.0721], ["C", 0.8333, 0.3333, 0.0721], ["C", 0.0, 0.6667, 0.0721], ["C", 0.0, 0.1667, 0.0721], ["Si", 0.1667, 0.5, 0.1155], ["Si", 0.3333, 0.8333, 0.1155], ["Si", 0.1667, 1.0, 0.1155], ["Si", 0.3333, 0.3333, 0.1155], ["Si", 0.5, 0.6667, 0.1155], ["Si", 0.5, 0.1667, 0.1155], ["Si", 0.6667, 0.5, 0.1155], ["Si", 0.8333, 0.8333, 0.1155], ["Si", 0.6667, 1.0, 0.1155], ["Si", 0.8333, 0.3333, 0.1155], ["Si", 0.0, 0.6667, 0.1155], ["Si", 0.0, 0.1667, 0.1155], ["C", 0.1667, 0.6667, 0.13], ["C", 0.3333, 0.0, 0.13], ["C", 0.1667, 0.1667, 0.13], ["C", 0.3333, 0.5, 0.13], ["C", 0.5, 0.8333, 0.13], ["C", 0.5, 0.3333, 0.13], ["C", 0.6667, 0.6667, 0.13], ["C", 0.8333, 0.0, 0.13], ["C", 0.6667, 0.1667, 0.13], ["C", 0.8333, 0.5, 0.13], ["C", 0.0, 0.8333, 0.13], ["C", 0.0, 0.3333, 0.13], ["Si", 0.1667, 0.6667, 0.1733], ["Si", 0.3333, 0.0, 0.1733], ["Si", 0.1667, 0.1667, 0.1733], ["Si", 0.3333, 0.5, 0.1733], ["Si", 0.5, 0.8333, 0.1733], ["Si", 0.5, 0.3333, 0.1733], ["Si", 0.6667, 0.6667, 0.1733], ["Si", 0.8333, 0.0, 0.1733], ["Si", 0.6667, 0.1667, 0.1733], ["Si", 0.8333, 0.5, 0.1733], ["Si", 0.0, 0.8333, 0.1733], ["Si", 0.0, 0.3333, 0.1733], ["C", 1.0, 0.5, 0.1876], ["C", 0.1667, 0.8333, 0.1876], ["C", 0.0, 0.0, 0.1876], ["C", 0.1667, 0.3333, 0.1876], ["C", 0.3333, 0.6667, 0.1876], ["C", 0.3333, 0.1667, 0.1876], ["C", 0.5, 0.5, 0.1876], ["C", 0.6667, 0.8333, 0.1876], ["C", 0.5, 1.0, 0.1876], ["C", 0.6667, 0.3333, 0.1876], ["C", 0.8333, 0.6667, 0.1876], ["C", 0.8333, 0.1667, 0.1876], ["Si", 1.0, 0.5, 0.231], ["Si", 0.1667, 0.8333, 0.231], ["Si", 0.0, 0.0, 0.231], ["Si", 0.1667, 0.3333, 0.231], ["Si", 0.3333, 0.6667, 0.231], ["Si", 0.3333, 0.1667, 0.231], ["Si", 0.5, 0.5, 0.231], ["Si", 0.6667, 0.8333, 0.231], ["Si", 0.5, 1.0, 0.231], ["Si", 0.6667, 0.3333, 0.231], ["Si", 0.8333, 0.6667, 0.231], ["Si", 0.8333, 0.1667, 0.231], ["C", 0.1667, 0.6667, 0.2455], ["C", 0.3333, 0.0, 0.2455], ["C", 0.1667, 0.1667, 0.2455], ["C", 0.3333, 0.5, 0.2455], ["C", 0.5, 0.8333, 0.2455], ["C", 0.5, 0.3333, 0.2455], ["C", 0.6667, 0.6667, 0.2455], ["C", 0.8333, 0.0, 0.2455], ["C", 0.6667, 0.1667, 0.2455], ["C", 0.8333, 0.5, 0.2455], ["C", 0.0, 0.8333, 0.2455], ["C", 0.0, 0.3333, 0.2455], ["H", 0.1667, 0.6667, 0.27], ["H", 0.3333, 0.0, 0.27], ["H", 0.1667, 0.1667, 0.27], ["H", 0.3333, 0.5, 0.27], ["H", 0.5, 0.8333, 0.27], ["H", 0.5, 0.3333, 0.27], ["H", 0.6667, 0.6667, 0.27], ["H", 0.8333, 0.0, 0.27], ["H", 0.6667, 0.1667, 0.27], ["H", 0.8333, 0.5, 0.27], ["H", 0.0, 0.8333, 0.27], ["H", 0.0, 0.3333, 0.27], ["Hf", 0.3059, 0.3187, 0.6927], ["O", 0.2842, 0.5869, 0.81], ["O", 0.4951, 0.9987, 0.6662], ["O", 0.0001, 0.9922, 0.6663], ["O", 0.6795, 0.8493, 0.961], ["O", 0.5302, 0.6534, 0.7785], ["O", 0.4849, 0.4943, 0.6675], ["Zr", 0.5377, 0.2804, 0.8092], ["O", 0.1119, 0.2673, 0.8424], ["O", 0.0044, 0.5004, 0.6656], ["O", 0.3252, 0.8036, 0.8533], ["O", 0.8356, 0.4646, 0.9077], ["Zr", 0.6838, 0.4676, 0.9314], ["O", 0.6252, 0.1642, 0.7871], ["Hf", 0.3177, 0.9152, 0.8132], ["O", 0.9212, 0.6354, 0.8505], ["Hf", 0.743, 0.7819, 0.7637], ["O", 0.3726, 0.4983, 0.7223], ["O", 0.0679, 0.4987, 0.8506], ["O", 0.962, 0.4843, 0.786], ["Hf", 0.3269, 0.3479, 0.9313], ["O", 0.8092, 0.6549, 0.9609], ["O", 0.1811, 0.8389, 0.7774], ["Hf", 0.4949, 0.9934, 0.8764], ["O", 0.6489, 0.1453, 0.9018], ["O", 0.6226, 0.9355, 0.8509], ["Hf", 0.3286, 0.8093, 0.9355], ["O", 0.8221, 0.9923, 0.9085], ["O", 0.8359, 0.1805, 0.6662], ["Hf", 0.2583, 0.6048, 0.8691], ["O", 0.5013, 0.9844, 0.9627], ["Hf", 0.3161, 0.5631, 0.7629], ["O", 0.9647, 0.9968, 0.8482], ["Zr", 0.881, 0.8349, 0.6963], ["O", 0.8669, 0.9639, 0.7365], ["O", 0.1677, 0.3601, 0.7743], ["Hf", 0.5103, 0.6804, 0.6959], ["O", 0.6784, 0.1961, 0.7231], ["Hf", 0.5278, 0.742, 0.821], ["O", 0.883, 0.7396, 0.7853], ["Zr", 0.0284, 0.6533, 0.7537], ["O", 0.1634, 0.1647, 0.9065], ["O", 0.6621, 0.3958, 0.848], ["O", 0.8367, 0.2548, 0.8385], ["Hf", 0.9927, 0.1424, 0.881], ["O", 0.8688, 0.493, 0.7281], ["O", 0.966, 0.3009, 0.8998], ["O", 0.3104, 0.1711, 0.9604], ["O", 0.315, 0.655, 0.9638], ["O", 0.0782, 0.0724, 0.7833], ["Hf", 0.1797, 0.1313, 0.8228], ["O", 0.8316, 0.1723, 0.9632], ["O", 0.4799, 0.091, 0.8384], ["Hf", 0.8515, 0.3476, 0.6916], ["O", 0.8859, 0.1999, 0.784], ["O", 0.4917, 0.3698, 0.9045], ["O", 0.1625, 0.3433, 0.9616], ["O", 0.6562, 0.3272, 0.9638], ["Hf", 0.0818, 0.4451, 0.9311], ["Hf", 0.6852, 0.0374, 0.9334], ["Hf", 0.5546, 0.4996, 0.8639], ["O", 0.6861, 0.6379, 0.9038], ["O", 0.4394, 0.6024, 0.8586], ["O", 0.8531, 0.6833, 0.6661], ["O", 0.3577, 0.0307, 0.7276], ["O", 0.1768, 0.6435, 0.909], ["O", 0.3956, 0.3254, 0.8343], ["Hf", 0.7049, 0.0678, 0.8129], ["O", 0.1705, 0.3307, 0.6659], ["Hf", 0.0065, 0.1746, 0.7491], ["Hf", 0.1943, 0.0086, 0.7514], ["O", 0.1498, 0.9328, 0.8337], ["O", 0.337, 0.1837, 0.6667], ["Hf", 0.9096, 0.7893, 0.831], ["O", 0.6847, 0.6776, 0.8368], ["O", 0.5012, 0.8551, 0.9104], ["O", 0.49, 0.4808, 0.9614], ["O", 0.1819, 0.1745, 0.7264], ["Hf", 0.813, 0.8133, 0.929], ["Hf", 0.5129, 0.01, 0.7106], ["O", 0.1817, 0.846, 0.9622], ["O", 0.9933, 0.973, 0.9611], ["Hf", 0.858, 0.4336, 0.8641], ["O", 0.1966, 0.6336, 0.7442], ["O", 0.3353, 0.1133, 0.7918], ["O", 0.4818, 0.8849, 0.7989], ["O", 0.6862, 0.339, 0.6664], ["O", 0.6811, 0.8238, 0.6674], ["O", 0.6614, 0.409, 0.7768], ["O", 0.6909, 0.6966, 0.7203], ["O", 0.5102, 0.8298, 0.7235], ["Zr", 0.1635, 0.9896, 0.9291], ["Zr", 0.0528, 0.3816, 0.8115], ["O", 0.266, 0.465, 0.9068], ["O", 0.9912, 0.8546, 0.9073], ["O", 0.0322, 0.8309, 0.7269], ["O", 0.7362, 0.9023, 0.7988], ["O", 0.9948, 0.5001, 0.9642], ["Hf", 0.7836, 0.325, 0.7609], ["O", 0.3201, 0.9654, 0.9076], ["O", 0.361, 0.6743, 0.6665], ["O", 0.9549, 0.2979, 0.7263]]}, "definitions": "The barrier for holes is the channel's valence edge less the insulator's, and that for electrons is the insulator's conduction edge less the channel's. By our own rule, the glass's valence edge passes over one filled level for every 20 anions, which in oxides usually puts it 0.2 to 0.7 eV under the highest, and with nitrogen can put it further. Its conduction edge passes over up to as many empty levels that are spread over fewer than ten atoms.", "run_times": ["r²SCAN and HSE06 on the channel's crystal (8 atoms): 8 s on 16 vCPUs (Intel Xeon).", "melt, quench and vibrations of the glass with PET-MAD, 6 runs (105 atoms): 1,433 to 2,146 s each on 4 vCPUs (AMD EPYC).", "r²SCAN relaxation of the glass in the DFT code, 6 runs (105 atoms): 159 to 619 s each on 16 vCPUs (AMD EPYC, Intel Xeon).", "levels of the glass in the DFT code, once with HSE06 and twice with dielectric-dependent PBE0, 6 runs (105 atoms): 418 to 557 s each on 16 vCPUs (AMD EPYC).", "melt and quench of the insulator on the channel with PET-MAD, 10 runs (270 atoms): 1,040 to 2,399 s each on 16 vCPUs (AMD EPYC, Intel Xeon).", "r²SCAN relaxation of the stack in the DFT code, 10 runs (366 atoms): 287 to 881 s each on 16 vCPUs (AMD EPYC, Intel Xeon)."]}